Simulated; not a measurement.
{"formula": "Ba5InGe2", "space_group": "I4/mcm", "property": "magnetic moments under pressure", "method": {"name": "r²SCAN, from cells of slightly less and more volume with the shape and atoms relaxed, at 0 K", "program": "dft", "known_error": "In our tests of r²SCAN on three strongly magnetic metals, the net moment's fall with pressure was within 12% of the measured one in two of them, but three times too small in YFe₂, and in 29 crystals whose d ln m/d ln V was 1 or more, another meta-GGA found no magnetic order in half, and typically differed by a factor of two in the rest."}, "caution": "The crystal's structure or ground state is in some doubt; see the notes after the results.", "values": {"log_moment_slope_with_log_volume": 0.88, "hydrostatic_bulk_modulus_GPa": 22.7}, "structure": {"cell": {"a": 8.718, "c": 17.383}, "sites": [["Ba", "4c", 0, 0, 0], ["Ba", "16l", 0.1758, 0.6758, 0.1346], ["In", "4a", 0, 0, 0.25], ["Ge", "8h", 0.3931, 0.8931, 0]], "relaxed_in": "r²SCAN", "starting_structure": "a calculated one from the Alexandria database"}, "ground_state": {"method": "r²SCAN", "program": "dft", "energy_above_hull_meV_per_atom": 32, "magnetic_order": "ferromagnetic"}, "notes_on_the_results": {"notes": ["With 2% less and more volume (steps of 0.02 in ln V), and the shape and atoms relaxed, in the same magnetic order, the pressure changes by +0.47 and −0.44 GPa, which is a bulk modulus of 22.7 GPa. Each 1% of volume changes a by 0.32% and c by 0.37%.", "The integral of the spin density's size, which is 0.19 μB per atom, changes by −1.80% when squeezed and by +1.70% when stretched, so d ln m/d ln V is 0.88. The net moment changes by −0.023 and +0.023 μB per formula unit.", "The remaining notes are on the crystal's structure and ground state.", "DFT often gives a metal weak moments that the real one lacks, so this one's may not be real."]}, "run_times": {"this_property": ["r²SCAN relaxation in a fixed cell, 5 runs (16 atoms, 147 k-points, spin-polarised): from 27 s (1 step) to 55 s (3 steps) on 16 vCPUs (AMD EPYC), summing to 3.4 min."]}}